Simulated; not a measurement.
{"formula": "C17H12N2O", "space_group": "P-1", "property": "relaxed structure and formation energy", "method": {"name": "r²SCAN+rVV10", "program": "dft", "known_error": "On molecular and organic crystals with hydrogen in our tests, none with a Hubbard U, it put 14 formation energies 0.1 eV per atom below their measured enthalpies, and made volumes 5% too small, on average. Its competing phases and elements may have used any of our builds. Put on one zero, their energies agreed within 0.13 meV per atom in nine of ten, but about one magnetic run in fifty ended in another state."}, "notes": ["The hull is built from a list of measured and predicted phases of these elements, in the same method. Most of those were relaxed by a learned potential and then loosely by DFT, which in a few left the potential's cell as it was.", "The formation energy leaves out zero-point energy, which matters with so much hydrogen.", "The cohesive energy is relative to free atoms, and not to free molecules.", "An organic compound can lie far above the hull and still keep, since its bonds change only over high barriers.", "The groups are judged by their atoms' distances, and leave out bonds to metals.", "A label such as C1 counts that element's sites, in the structure's order.", "The formation energy is relative to graphite, H₂ molecules, O₂ molecules and N₂ molecules.", "Our list of phases has no other structure of this formula, so none was compared.", "In a crystal of molecules, the gap in r²SCAN+rVV10 was typically 35 to 45% narrower than by G₀W₀ in our tests."], "structure": {"cell": {"a": 6.569, "b": 9.601, "c": 10.144, "alpha": 101.88, "beta": 92.54, "gamma": 94.45}, "sites": [["C", "2i", -0.0177, 0.0827, 0.1799], ["C", "2i", 0.0173, 0.1876, 0.1057], ["C", "2i", 0.1442, 0.0109, 0.2171], ["C", "2i", 0.2139, 0.2217, 0.0685], ["C", "2i", 0.2308, 0.2385, 0.6143], ["C", "2i", 0.2321, 0.3029, 0.5053], ["C", "2i", 0.2427, 0.3232, 0.7451], ["C", "2i", 0.2462, 0.3291, 0.9821], ["C", "2i", 0.2461, 0.453, 0.5213], ["C", "2i", 0.2479, 0.5048, 0.3993], ["C", "2i", 0.2572, 0.4732, 0.7644], ["C", "2i", 0.259, 0.5366, 0.6537], ["C", "2i", 0.2637, 0.6406, 0.3751], ["C", "2i", 0.2643, 0.6553, 0.2387], ["C", "2i", 0.2823, 0.7696, 0.4737], ["C", "2i", 0.3408, 0.0435, 0.18], ["C", "2i", 0.3757, 0.1492, 0.106], ["H", "2i", 0.1081, 0.7585, 0.9279], ["H", "2i", 0.1703, 0.9444, 0.7917], ["H", "2i", 0.1249, 0.4016, 0.9921], ["H", "2i", 0.1163, 0.929, 0.2749], ["H", "2i", 0.2236, 0.1233, 0.6013], ["H", "2i", 0.2233, 0.237, 0.4043], ["H", "2i", 0.2353, 0.421, 0.3083], ["H", "2i", 0.267, 0.5394, 0.8652], ["H", "2i", 0.2701, 0.6522, 0.6705], ["H", "2i", 0.395, 0.391, 1.0053], ["H", "2i", 0.4661, -0.0134, 0.2087], ["H", "2i", 0.4722, 0.8262, 0.9256], ["O", "2i", 0.2392, 0.2505, 0.844], ["N", "2i", 0.2653, 0.664, 0.1264], ["N", "2i", 0.2976, 0.8773, 0.5513]], "relaxed_in": "r²SCAN+rVV10", "before_relaxation": {"source": "a measured one from the Crystallography Open Database", "space_group": "P-1", "cell": {"a": 6.847, "b": 9.627, "c": 10.544, "alpha": 100.66, "beta": 91.65, "gamma": 94.26}, "sites": [["C", "2i", 0.0139, 0.0918, 0.1777], ["C", "2i", 0.038, 0.1905, 0.0996], ["C", "2i", 0.1676, 0.03, 0.2164], ["C", "2i", 0.2224, 0.2285, 0.0601], ["C", "2i", 0.2346, 0.2412, 0.6198], ["C", "2i", 0.2362, 0.3023, 0.5131], ["C", "2i", 0.2438, 0.325, 0.7424], ["C", "2i", 0.2449, 0.3328, 0.9716], ["C", "2i", 0.2476, 0.451, 0.5223], ["C", "2i", 0.2497, 0.5026, 0.4028], ["C", "2i", 0.2554, 0.4733, 0.7554], ["C", "2i", 0.2575, 0.5339, 0.6472], ["C", "2i", 0.2598, 0.6353, 0.376], ["C", "2i", 0.2608, 0.6526, 0.2438], ["C", "2i", 0.2724, 0.7637, 0.4708], ["C", "2i", 0.3527, 0.0639, 0.1788], ["C", "2i", 0.3809, 0.1648, 0.0994], ["H", "2i", 0.0703, 0.7677, 0.9271], ["H", "2i", 0.1106, 0.9323, 0.796], ["H", "2i", 0.1395, 0.3955, 0.9823], ["H", "2i", 0.149, 0.9633, 0.2694], ["H", "2i", 0.2273, 0.143, 0.6104], ["H", "2i", 0.2296, 0.2444, 0.4318], ["H", "2i", 0.2429, 0.4312, 0.3297], ["H", "2i", 0.2617, 0.5303, 0.8371], ["H", "2i", 0.2657, 0.6321, 0.6569], ["H", "2i", 0.3686, 0.3899, 0.9911], ["H", "2i", 0.4589, 0.0201, 0.2058], ["H", "2i", 0.4943, 0.8115, 0.9265], ["O", "2i", 0.239, 0.2538, 0.8412], ["N", "2i", 0.2608, 0.6632, 0.1379], ["N", "2i", 0.2812, 0.8682, 0.544]]}}, "values": {"formation_energy_eV_per_atom": 0.035, "energy_above_hull_meV_per_atom": 268, "cohesive_energy_eV_per_atom": 5.33, "band_gap_eV": 2.13, "gap_is_direct": false, "least_direct_gap_eV": 2.14, "density_g_per_cm3": 1.39, "volume_Å3_per_atom": 9.74, "magnetic_order": "none", "covalent_groups_of_non_metals_per_formula_unit": {"C17H12N2O": 1}, "dimensions_of_bonding": 0, "is_polar": false, "nearest_neighbours_Å": {"C–H": 1.08, "C–N": 1.16, "C–O": 1.34, "C–C": 1.37}, "neighbours": {"C1, C2, C3, C5, C6, C10, C11, C12, C16 and C17": "1 H at 1.08 to 1.09 Å and 2 C at 1.37 to 1.43 Å (C–C–C 120 to 132°)", "C4 and C9": "3 C at 1.40 to 1.49 Å", "C7": "1 O at 1.34 Å and 2 C at 1.40 and 1.41 Å", "C8": "2 H at 1.09 Å (110° apart), 1 O at 1.44 Å and 1 C at 1.49 Å (O–C–C 107°)", "C13": "3 C (1 at 1.37 and 2 at 1.42 Å)", "C14 and C15": "1 N at 1.16 Å and 1 C at 1.42 Å (N–C–C 178°)", "H1, H2, H3, H4, H5, H6, H7, H8, H9, H10, H11 and H12": "1 C at 1.08 to 1.09 Å", "O": "2 C at 1.34 and 1.44 Å (119° apart)", "N1 and N2": "1 C at 1.16 Å"}, "lowest_mixture_of_other_formulas": [{"formula": "C", "share_of_atoms": 0.5}, {"formula": "NH3·H2O", "space_group": "Pbca", "share_of_atoms": 0.219, "formation_energy_eV_per_atom": -0.675}, {"formula": "CH4", "space_group": "I-43m", "share_of_atoms": 0.156, "formation_energy_eV_per_atom": -0.258, "structure_is_from": "the Materials Project"}, {"formula": "NH3", "space_group": "P2_13", "share_of_atoms": 0.125, "formation_energy_eV_per_atom": -0.365, "structure_is_from": "the Materials Project"}], "energy_above_that_mixture_meV_per_atom": 268}, "measured": ["Measured at an unlisted temperature: a = 6.847 Å, b = 9.627 Å, c = 10.544 Å, α = 100.66°, β = 91.65° and γ = 94.26° (Gan et al., Acta Crystallographica E, 2012; COD 2235197). The relaxed volume is 8.4% smaller. In the measured cell, the relaxed fractional coordinates put every atom but H within 0.24 Å of its measured place, and every H within 0.43 Å. A measured place of H is often rough, above all where it was found with X-rays, which hardly see H and put it too near the atom that it is bonded to."], "notes_on_the_results": {"notes": ["DFT reaches this structure both by itself and after a learned potential has taken the relaxation's first steps. No distortion of lower symmetry was looked for, except any that an order of spins or orbitals brings, so the crystal may be unstable against one.", "Its volume ends 8% smaller than in the measured structure from which it began. The calculation leaves out thermal and zero-point expansion.", "The strongest bonds, judged by their lengths, form separate C₁₇H₁₂ON₂ groups, and the shortest contact between those is H–H at 2.40 Å. Between atoms other than H it is C–C at 3.22 Å.", "No moments survive from a start with parallel spins.", "The band gap is indirect, from Γ to a point near k = (0.17, −0.44, 0). The least direct gap lies at the zone-boundary point k = (0, 0.5, 0). Here k is in the reciprocal axes of the conventional cell."]}, "run_times": {"relaxation_and_ground_state": ["The learned potential PET-MAD, first guess at the structure, which DFT may not use (64 atoms): 63 s on 4 vCPUs (AMD EPYC).", "r²SCAN+rVV10 single point, 2 runs (64 atoms, 18 k-points, spin-polarised): 18 to 23 s each on 16 vCPUs (Intel Xeon).", "r²SCAN+rVV10 relaxation, 4 runs (64 atoms): from 20 s (18 k-points, 2 steps) to 56 s (18 k-points, 13 steps) on 16 vCPUs (Intel Xeon), summing to 2.3 min.", "r²SCAN+rVV10 single point with band energies, 2 runs (64 atoms, 18 k-points): 21 s (bands at 45 k-points) and 36 s (bands at 81 k-points) on 16 vCPUs (Intel Xeon).", "Together these used 67 vCPU-minutes."]}}